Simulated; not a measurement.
{"formula": "KSnO(PO4)", "space_group": "Pna2_1", "property": "Mössbauer parameters", "of": {"nucleus": "119Sn"}, "method": {"name": "r²SCAN", "program": "dft", "known_error": "In our tests its isomer shifts missed 27 measured ones by 0.12 mm/s on average, and its splittings were typically a quarter off, and too large for tin(II)."}, "notes": ["The parameters are for atoms at rest. Velocities are for the γ ray of 23.87 keV. The splitting has the sign of eQVzz, for the excited level's tabulated quadrupole moment Q of −132 mb (Stone, IAEA, INDC(NDS)-0833, 2021). A site's number counts its element's sites in the structure's order.", "The isomer shift is against CaSnO₃ or SnO₂, from the density at the nucleus by a straight line that is fitted to the measured shifts of 27 sites. How well it ranks similar crystals hasn't been tested.", "Spin–orbit coupling is left out, which can move the gradients at and beside Sn. In our tests it moved some heavy elements' by next to nothing, and Bi's in Bi₂Se₃ by over half.", "The remaining notes are on the crystal's structure and ground state.", "The gap in r²SCAN is typically 20 to 30% too narrow, by our tests."], "structure": {"cell": {"a": 13.192, "b": 6.553, "c": 10.789}, "sites": [["K", "4a", 0.1099, 0.1955, 0], ["K", "4a", 0.1271, 0.7757, 0.2575], ["Sn", "4a", 0.1271, 0.4978, 0.5536], ["Sn", "4a", 0.2482, 0.7548, 0.8029], ["P", "4a", 0.0009, 0.6575, 0.8035], ["P", "4a", 0.1762, 0.0012, 0.5508], ["O", "4a", 0.0133, 0.4884, 0.4151], ["O", "4a", 0.0135, 0.5212, 0.6868], ["O", "4a", 0.0923, 0.206, 0.2823], ["O", "4a", 0.0924, 0.7971, 0.8254], ["O", "4a", 0.1059, 0.8164, 0.529], ["O", "4a", 0.1073, 0.1859, 0.5739], ["O", "4a", 0.2282, 0.4847, 0.4168], ["O", "4a", 0.2357, 0.5352, 0.6781], ["O", "4a", 0.245, 0.0276, 0.4364], ["O", "4a", 0.2495, 0.9685, 0.6598]], "relaxed_in": "r²SCAN", "starting_structure": "a calculated one from the Materials Project"}, "values": {"sites": {"Sn1": {"isomer_shift_mm_per_s": -0.01, "quadrupole_splitting_mm_per_s": -0.99, "Vzz_1e21_V_per_m2": 10.9, "asymmetry": 0.77, "Vzz_axis": "towards a neighbouring O"}, "Sn2": {"isomer_shift_mm_per_s": 0.05, "quadrupole_splitting_mm_per_s": 1.79, "Vzz_1e21_V_per_m2": -21.4, "asymmetry": 0.25, "Vzz_axis": "towards a neighbouring O"}}, "mean_isomer_shift_mm_per_s": 0.02}, "ground_state": {"method": "r²SCAN", "program": "dft", "energy_above_hull_meV_per_atom": 0, "magnetic_order": "none"}, "notes_on_the_results": {"notes": ["By Löwdin's projections, Sn1's valence shell holds 0.79 s and 1.43 p electrons, of which the p orbital along the axis of Vzz holds 0.47 electrons, and the two across it 0.48 each on average; Sn2's valence shell holds 0.79 s and 1.43 p electrons, of which the p orbital along the axis of Vzz holds 0.49 electrons, and the two across it 0.47 each on average. These counts move charge from anions to cations, so they compare only between sites with like neighbours, and to about 0.03 electron. In our tests an imbalance of under 0.2 electron followed the gradient poorly. In a few test crystals an s electron was worth about +3.6 mm/s of shift, and a p electron −0.4."]}, "run_times": {"this_property": ["r²SCAN single point with electric field gradients (64 atoms, 54 k-points): 48 s on 16 vCPUs (AMD EPYC).", "r²SCAN single point (64 atoms, 54 k-points): 87 s on 16 vCPUs (AMD EPYC).", "Together these used 36 vCPU-minutes."]}}